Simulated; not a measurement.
{"formula": "La3BeCrS7", "space_group": "P6_3", "property": "lattice thermal conductivity", "of": {"temperature_K": 600}, "method": {"name": "the phonons' Boltzmann equation with three-phonon, four-phonon and isotope scattering but none by spins, and wave-like tunnelling between branches, on forces from r²SCAN", "program": "The DFT code, phono3py 4.13 and FourPhonon 1.3, with our own scripts for the force constants", "known_error": "In our test of r²SCAN near 300 K on 44 crystals that are bonded in three dimensions, it lay typically 13% above single crystals' measured values and 50% above polycrystals', and one in ten was off by a factor of 2. None of those was a metal or a magnet, or held hydrogen."}, "notes": ["The crystal is taken as perfectly ordered, and any mixing of its elements on one kind of site, as in a solid solution, would usually lower the conductivity, and greatly if their masses differ widely.", "The conductivity is a mean over directions, for the perfect lattice as it is at 0 K, whether or not that survives to this temperature.", "The force constants were fitted to the forces in 58 randomly displaced supercells, with Born charges found by perturbation theory with PBEsol+U, on the crystal as relaxed in that, with a U of 2.8 eV on Cr.", "The forces are those of the antiferromagnetic state that was calculated, at 0 K. Heat that the spins carry is left out, and so is their scattering of phonons. That scattering would lower the lattice's part, above all where the spins are disordered. In our test at 300 K, MnF₂, MnO and MnTe, and NiO and Fe₂O₃ with a U, came out at 0.7 to 1.4 times their measured conductivities, but Cr₂O₃ at 3.4 times.", "The strongest bonds set the cubic forces' share, which says little of a loosely held atom.", "The carriers' medians are weighted by the heat that each mode carries, and that of the free path needn't be the product of the other two. These medians follow whichever modes still carry the heat, so more scattering can raise them.", "Branches are counted from the lowest at each wavevector.", "The phonons' mesh has 225 wavevectors, and a listed mode's share of the heat is that of all its equivalent wavevectors together. The modes nearest Γ also stand for the longer waves that the mesh misses, so their shares, and those of the lowest frequencies, depend on the mesh.", "Tunnelling between branches is in the conductivity, and is left out of the shares of the heat and of the medians.", "An element's sites are numbered in the order in which the structure lists them.", "The heat capacity and the diffusivity too are the vibrations' alone.", "Wavevectors q are in the reciprocal axes of the conventional cell.", "The remaining notes are on the crystal's structure and ground state.", "r²SCAN can choose the wrong magnetic order, or give one to a crystal that really has none."], "caution": "The crystal's structure or ground state is in some doubt; see the notes after the results.", "structure": {"cell": {"a": 10.161, "c": 6.004}, "sites": [["La", "6c", 0.1422, 0.3907, 0], ["Be", "2b", "1/3", "2/3", 0.4135], ["Cr", "2a", 0, 0, 0.3019], ["S", "2b", "1/3", "2/3", 0.7632], ["S", "6c", 0.0794, 0.2153, 0.5557], ["S", "6c", 0.1117, 0.5914, 0.2857]], "relaxed_in": "r²SCAN", "starting_structure": "a calculated one from the Materials Project"}, "values": {"conductivity_W_per_m_K": 1.3, "conductivity_by_axis_W_per_m_K": {"a": 1.1, "b": 1.1, "c": 1.9}, "isotopically_pure_conductivity_W_per_m_K": 1.3, "conductivity_in_100_nm_grains_W_per_m_K": 1.1, "conductivity_by_axis_within_one_100_nm_grain_W_per_m_K": {"a": 0.85, "b": 0.85, "c": 1.5}, "frequency_below_which_heat_is_carried_in_100_nm_grains_cm-1": {"50%": 46, "90%": 169}, "percent_of_heat_by_the_lowest_three_branches_in_100_nm_grains": 60, "lattice_thermal_diffusivity_mm2_per_s": 0.74, "isochoric_heat_capacity_MJ_per_m3_K": 1.8, "heat_carriers": {"median_free_path_nm": 20, "median_speed_km_per_s": 2.3, "median_lifetime_ps": 7.9, "percent_of_heat_capacity_that_carries_half_the_heat": 0.44}, "frequency_below_which_heat_is_carried_cm-1": {"50%": 39, "90%": 155}, "percent_of_heat_by_frequency_cm-1": {"0 to 40": 52, "40 to 60": 19, "60 to 80": 6, "80 to 100": 4, "100 to 120": 3, "120 to 140": 4, "140 to 160": 3, "160 to 180": 3, "180 to 200": 2, "over 200": 5}, "percent_of_heat_by_branch": {"1": 21, "2": 23, "3": 25, "4": 2, "5": 2, "6": 1, "7 to 72": 27}, "modes_that_carry_the_most_heat": [{"branch": 3, "at": "q = (1/5, 0, 1/9)", "equivalent_wavevectors": 12, "frequency_cm-1": 46, "speed_km_per_s": 4.1, "lifetime_ps": 7.9, "percent_of_heat": 8.0}, {"branch": 3, "at": "q = (0, 0, 1/9)", "equivalent_wavevectors": 2, "frequency_cm-1": 28, "speed_km_per_s": 4.4, "lifetime_ps": 36, "percent_of_heat": 7.4}, {"branch": 3, "at": "q = (1/5, 0, 0)", "equivalent_wavevectors": 6, "frequency_cm-1": 36, "speed_km_per_s": 4.2, "lifetime_ps": 10, "percent_of_heat": 7.0}, {"branch": 2, "at": "q = (1/5, 0, 1/9)", "equivalent_wavevectors": 12, "frequency_cm-1": 27, "speed_km_per_s": 2.6, "lifetime_ps": 14, "percent_of_heat": 5.9}, {"branch": 1, "at": "q = (1/5, 0, 1/9)", "equivalent_wavevectors": 12, "frequency_cm-1": 24, "speed_km_per_s": 2.3, "lifetime_ps": 18, "percent_of_heat": 5.8}, {"branch": 2, "at": "q = (1/5, 0, 0)", "equivalent_wavevectors": 6, "frequency_cm-1": 21, "speed_km_per_s": 2.7, "lifetime_ps": 21, "percent_of_heat": 5.6}, {"branch": 1, "at": "q = (1/5, 0, 0)", "equivalent_wavevectors": 6, "frequency_cm-1": 21, "speed_km_per_s": 2.6, "lifetime_ps": 16, "percent_of_heat": 4.2}, {"branch": 1, "at": "q = (1/5, 0, 2/9)", "equivalent_wavevectors": 12, "frequency_cm-1": 35, "speed_km_per_s": 2.2, "lifetime_ps": 8.7, "percent_of_heat": 2.0}], "heat_capacity_weighted_anharmonic_linewidth_percent_of_frequency": 3.6, "cubic_forces_at_classical_thermal_displacements_percent_of_harmonic": 25, "four_phonon_percent_of_heat_carrying_phonons_scattering": 9, "tunnelling_percent_of_conductivity": 21}, "ground_state": {"method": "r²SCAN", "program": "dft", "energy_above_hull_meV_per_atom": 25, "magnetic_order": "antiferromagnetic"}, "notes_on_the_results": {"notes": ["The conductivity would be 8% higher without four-phonon scattering, and unchanged in the relaxation-time approximation.", "Our own correction for the longest sound waves, which phono3py's mesh samples poorly, gives 15% of the conductivity.", "The grains' walls are taken to scatter every phonon. The conductivity in grains includes 0.28 W/(m K) of tunnelling, which was calculated again with the walls' scattering added to the modes' widths. The values by axis within one grain include tunnelling.", "Tunnelling isn't calculated again for the mean values without four-phonon scattering and with one isotope of each element, but is held at 0.28 W/(m K).", "By the fitted force constants, the lowest optical mode at Γ is 58 cm⁻¹, moving the atoms mostly perpendicular to c, with 74% of its kinetic energy on La and 21% on S (15% on S2); and the lowest mode of the waves that double the cell, at M, is 44 cm⁻¹, moving the atoms mostly perpendicular to c, with 79% of its kinetic energy on La and 20% on S (11% on S3). A mode can be low because its atoms are heavy, so these shares needn't show which atom is held most loosely.", "A separate calculation of its harmonic spectrum, by frozen waves, found no imaginary mode at its own wavevectors.", "The remaining notes are on the crystal's structure and ground state.", "Without a U, the gap in r²SCAN of a compound with moments on an open d shell can be several times too narrow."]}, "run_times": {"this_property": ["Drawing of randomly displaced supercells: 2 s on 4 vCPUs (AMD EPYC).", "r²SCAN single point, 62 runs (spin-polarised): from 20 s (72 atoms, 3 k-points) to 2.8 min (120 atoms, 12 k-points) on 16 vCPUs, summing to 47 min.", "PBEsol+U single point (24 atoms, 36 k-points, spin-polarised): 41 s on 4 vCPUs (AMD EPYC).", "PBEsol+U single point (24 atoms, 112 k-points, spin-polarised): 22 s on 16 vCPUs (AMD EPYC).", "PBEsol+U relaxation (24 atoms, 36 k-points, spin-polarised, 7 steps): 50 s on 16 vCPUs (Intel Xeon).", "PBEsol+U single point with band energies, 2 runs (24 atoms, 112 k-points, spin-polarised): 41 s (bands at 13 k-points) and 60 s (bands at 60 k-points) on 16 vCPUs.", "PBEsol+U DFPT permittivity and Born charges with their ground state (24 atoms, 96 k-points, further k-points of its own for the field's response, spin-polarised): 2.6 min on 16 vCPUs (AMD EPYC).", "phono3py and FourPhonon, phonon Boltzmann transport with three-phonon scattering and randomly sampled four-phonon processes, after a fit of force constants to given forces (24 atoms, 225 three-phonon q-points): 2.9 min on 16 vCPUs (Intel Xeon).", "Together these used 15 vCPU-hours."]}}